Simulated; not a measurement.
{"formula": "Sr4RhTaO8", "space_group": "Cmmm", "property": "point defect", "of": {"defect": "La on Sr's site", "site": ["Sr", "4i", 0, 0.3524, 0]}, "method": {"name": "HSE06 supercell at one k-point, with the atoms held where r²SCAN left them after a search in PBEsol, and corrected for its size", "program": "VASP 6.6.1, with our DFT code for the band gap and the permittivities, and pydefect 0.10.1 for the correction"}, "notes": ["Charges from +1 to −1 were calculated, in a supercell of 84 atoms whose images lie 11.1 Å apart. There, at one mean-value k-point, away from Γ, VASP relaxed twelve defect structures with PBEsol, and then, with r²SCAN, the best at each charge that the defect held. A relaxation stops, often at its first step in the second functional, once it is predicted to gain under 4 meV more in the first or 8 meV in the second, and that gain is counted. One that runs out of steps may have up to 50 meV left. The size correction (after Kumagai and Oba) uses a static permittivity of 13 to 21 by axis. Of two sites it is on the one that is lowest at a charge of +1, by 0.18 eV in PBEsol. Its other charges were started only there, and on another site its levels may differ.", "Only the nearest neighbours are listed, so longer bonds may be left out.", "The remaining notes are on the crystal's structure and ground state.", "In our tests on compounds of Rh, Ir, Pd, Pt or Au with oxygen or a halogen, the gap in r²SCAN was typically 30 to 50% narrower than HSE06's, which may itself be too wide."], "caution": "Some of these results are doubtful; see the notes after them.", "structure": {"cell": {"a": 5.574, "b": 12.697, "c": 5.568}, "sites": [["Sr", "4i", 0, 0.3524, 0], ["Sr", "4j", 0, 0.1453, 0.5], ["Rh", "2a", 0, 0, 0], ["Ta", "2c", 0.5, 0, 0.5], ["O", "4i", 0, 0.1642, 0], ["O", "4j", 0, 0.34, 0.5], ["O", "8o", 0.2529, 0, 0.2539]], "relaxed_in": "r²SCAN", "starting_structure": "a guess, made by putting other elements into another crystal's structure, and relaxing or resizing it with learned potentials"}, "values": {"host_band_gap_eV": 3.5, "stable_charges": [1, 0, -1], "transition_levels": [{"charges": "+1/0", "above_valence_band_eV": 2.88, "below_conduction_band_eV": 0.62}, {"charges": "0/-1", "above_valence_band_eV": 3.11, "below_conduction_band_eV": 0.39}]}, "ground_state": {"method": "r²SCAN", "program": "our DFT code", "energy_above_hull_meV_per_atom": 0, "magnetic_order": "none"}, "notes_on_the_results": {"notes": ["VASP then ran HSE06 on four of the defect's structures and on the perfect cell, with the atoms held. Those are the states that were stable in r²SCAN or might become so, with any other spin that lay lowest in PBEsol but that neither of the two could hold, and the hybrid hasn't tested any other charge. The valence-band top is the perfect cell's highest level, moved by r²SCAN's step from its k-point to the true top, and the gap of 3.5 eV is HSE06's by our DFT code. These values leave out spin–orbit coupling, which hardly changes the ground state's gap.", "As the Fermi level rises through the gap, the defect's charge goes from +1 to 0, then −1. (+1/0) lies 2.88 eV above the valence-band top and 0.62 eV below the conduction-band bottom. (0/−1) lies 3.11 eV above the valence-band top and 0.39 eV below the conduction-band bottom.", "Counting from the valence-band top, the study from r²SCAN's energies, in the same gap, has (+1/0) at 2.97 eV; (0/−1) at 3.02 eV.", "At a charge of +1, it has 9 O at 2.29 to 2.74 Å, where Sr had 9 O at 2.39 to 2.80 Å. At a charge of 0, with one unpaired electron and 75% of the atoms' spin on one Rh, it has 9 O at 2.29 to 2.82 Å, where Sr had 9 O at 2.39 to 2.80 Å. At a charge of −1, it has 9 O at 2.17 to 2.92 Å, where Sr had 9 O at 2.39 to 2.80 Å, and one O atom has moved 2.0 Å off its site.", "Where La has a partly filled d or f shell, its levels are less sure, since its structures and spins come from semilocal functionals, and a hybrid too can misplace such a shell. At a charge of −1 the extra electrons spread widely from each of the search's usual starting structures that settled in PBEsol, whose conduction band lies too low. So four distorted starting structures were relaxed again at a k-point where that band lies 0.17 eV higher. The lowest structure that kept those electrons localised was relaxed in r²SCAN at the usual k-point, and kept them there too.", "The charge 0 is stable by only 0.11 eV, which is within this method's error, so it may not be stable at all. In such a compound of Rh and Ta, HSE06's gap may be too wide as well as too narrow, and the levels' depths err with it."], "on_the_method": {"known_error": "Twenty donors' levels were 0.13 eV from measured ones on average, but the eight deeper than 0.1 eV were 0.3 off and the worst 1.2."}}, "run_times": {"this_property": ["Our DFT code, r²SCAN single point (14 atoms, 48 k-points): 13 s on 4 vCPUs (Intel Xeon).", "Our DFT code, HSE06 single point with band energies (14 atoms, 48 k-points, bands at 3 k-points): 2.2 min on 16 vCPUs (Intel Xeon).", "Our DFT code, r²SCAN single point with band energies (14 atoms, 162 k-points, bands at 4 k-points): 22 s on 4 vCPUs (Intel Xeon).", "Our DFT code, r²SCAN DFPT Γ-point phonons, permittivity and Born charges with their ground state (14 atoms, 96 k-points, further k-points of its own for the field's response): 52 s on 16 vCPUs (AMD EPYC).", "pydefect, finite-size charge corrections, 19 runs: 2 to 5 s each on 4 vCPUs (Intel Xeon), summing to 54 s.", "Its runs, timed or not, include those on the perfect crystal, and the semilocal search for the defect's structures."]}}